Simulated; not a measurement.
{"formula": "C10H8Cl2N2O2", "space_group": "Cc", "property": "orbital make-up of the electronic states", "method": {"name": "r²SCAN+rVV10, with Löwdin's projections of the states", "program": "our DFT code", "known_error": "In our tests on 61 crystals, our DFT code and VASP agreed within 0.05 eV on a centre and 1 point on a share nine times in ten, but another choice of orbitals often changes a share by 10 to 60% of itself, and typically moves a centre by 0.1 eV, or by 0.3 for an early metal's d and 0.7 for a metal's p."}, "notes": ["Our DFT code projects the states on free atoms' orbitals, made orthogonal by Löwdin's method, and our own script averages over energy, so counts and shares are approximate.", "A shell's centre is the mean energy of the middle 80% of its filled states, over all its element's atoms, and its marks are the means around their 10% and 90% points. Its count includes its share of the bonds, so a formally empty shell has one too.", "Energies are from the valence-band top, and states are counted down to −12 eV. A shell may have gaps between its marks, so its centre is a mean and needn't be a level. Weight in a distant band can pull a mark far out, and the centre too.", "The shares of the highest filled and the lowest empty state are means over any states that are degenerate with them. Those within 0.3 eV can differ, since a flatter band nearby can outweigh that state.", "The rest of the states lies in shells that aren't named, such as most elements' outer s, or in no orbital, as between the atoms.", "The remaining notes are on the crystal's structure and ground state.", "In a crystal of molecules, the gap in r²SCAN+rVV10 was typically 35 to 45% narrower than by G₀W₀ in our tests."], "caution": "Some of these results are doubtful; see the notes after them.", "values": {"filled_shells": {"C 2p": {"electrons_per_atom": 2.6, "centre_eV": -5.0, "lower_mark_eV": -9.5, "upper_mark_eV": -1.1}, "H 1s": {"electrons_per_atom": 0.6, "centre_eV": -5.86, "lower_mark_eV": -10.0, "upper_mark_eV": -2.7}, "O 2p": {"electrons_per_atom": 4.7, "centre_eV": -2.49, "lower_mark_eV": -6.1, "upper_mark_eV": -0.1}, "N 2p": {"electrons_per_atom": 3.7, "centre_eV": -4.94, "lower_mark_eV": -9.9, "upper_mark_eV": -0.2}, "Cl 3p": {"electrons_per_atom": 5.1, "centre_eV": -2.29, "lower_mark_eV": -5.7, "upper_mark_eV": -0.8}}, "shares_within_0.3_eV_of_the_valence_band_top_percent": {"O 2p": 40, "N 2p": 26, "C 2p": 20, "Cl 3p": 9, "H 1s": 2, "the rest": 3}, "shares_within_0.3_eV_of_the_conduction_band_bottom_percent": {"C 2p": 72, "O 2p": 13, "N 2p": 7, "Cl 3p": 4, "the rest": 5}, "shares_of_the_highest_filled_state_percent": {"O 2p": 49, "C 2p": 20, "N 2p": 17, "Cl 3p": 8, "H 1s": 2, "the rest": 4}, "shares_of_the_lowest_empty_state_percent": {"C 2p": 72, "O 2p": 14, "N 2p": 5, "Cl 3p": 3, "the rest": 5}}, "structure": {"cell": {"a": 12.983, "b": 10.769, "c": 7.321, "beta": 103.54}, "sites": [["C", "4a", 0, 0.099, 0], ["C", "4a", 0.05, 0.1574, 0.8609], ["C", "4a", 0.092, 0.2494, 0.2313], ["C", "4a", 0.1021, 0.265, 0.8917], ["C", "4a", 0.1185, 0.3297, 0.0743], ["C", "4a", 0.2133, 0.2231, 0.301], ["C", "4a", 0.2361, 0.3376, 0.1908], ["C", "4a", 0.2529, 0.1052, 0.2388], ["C", "4a", 0.3209, 0.1039, 0.1276], ["C", "4a", 0.3605, 0.2177, 0.0551], ["H", "4a", 0.0356, 0.1123, 0.725], ["H", "4a", 0.0646, 0.305, 0.3346], ["H", "4a", 0.1314, 0.3103, 0.7816], ["H", "4a", 0.2266, 0.0196, 0.2919], ["H", "4a", 0.2462, 0.4211, 0.2775], ["H", "4a", 0.3528, 0.0177, 0.0883], ["H", "4a", 0.3555, 0.4054, 0.0603], ["H", "4a", 0.4789, 0.3846, 0.766], ["O", "4a", 0.4294, 0.2132, 0.9641], ["O", "4a", 0.4385, 0.4905, 0.4543], ["N", "4a", 0.0205, 0.1481, 0.1738], ["N", "4a", 0.3203, 0.3273, 0.0971], ["Cl", "4a", 0.0523, 0.4773, 0.0314], ["Cl", "4a", 0.2633, 0.2313, 0.5539]], "relaxed_in": "r²SCAN+rVV10", "starting_structure": "a measured one from the Crystallography Open Database"}, "ground_state": {"method": "r²SCAN+rVV10", "program": "our DFT code", "energy_above_hull_meV_per_atom": 332, "magnetic_order": "none"}, "notes_on_the_results": {"notes": ["What a shell has below the lowest energy that is counted, as in the 2s bands of N, O and F, is left out, so its count can be short. That limit may run through a band here, so the marks and centres of H 1s may depend on it.", "The remaining notes are on the crystal's structure and ground state.", "Another structure of this formula, a measured one (COD 4508711) in space group Fdd2, made of separate C₅H₄ONCl molecules, lies 16 meV per atom below the crystal."]}, "run_times": {"this_property": ["Our DFT code, r²SCAN+rVV10 single point with density of states (48 atoms, 36 k-points, 392-point k-mesh for the density of states): 74 s on 16 vCPUs (AMD EPYC)."]}}